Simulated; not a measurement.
{"formula": "BaPdPt2In4", "space_group": "R-3m", "property": "plasma frequency and Fermi velocity", "method": {"name": "r²SCAN", "program": "The DFT code and BoltzTraP2 26.3.1", "known_error": "In our tests on 28 metals, its plasma frequencies missed the measured ones by 13% in the median and were mostly too high, most of all in the magnets Fe and FeSn, at 1.7 and 2.6 times the measured."}, "notes": ["BoltzTraP2 interpolated the bands from 144 irreducible k-points. The sums over the Fermi surface are at 300 K, without spin–orbit coupling. The plasma frequency is Drude's, unscreened. All electrons are taken to have one mean free path λ, which isn't calculated. Correlations that make electrons heavier are left out."], "structure": {"cell": {"a": 4.585, "c": 30.84}, "sites": [["Ba", "3a", 0, 0, 0], ["Pd", "3b", 0, 0, 0.5], ["Pt", "6c", 0, 0, 0.2274], ["In", "6c", 0, 0, 0.1345], ["In", "6c", 0, 0, 0.4083]], "relaxed_in": "r²SCAN", "starting_structure": "a calculated one from the Alexandria database"}, "values": {"plasma_frequency_eV": 4.7, "rms_fermi_velocity_1e5_m_per_s": 7.72, "resistivity_times_mean_free_path_1e-16_ohm_m2": 18.9, "lowest_plasma_frequency_eV": 2.31, "highest_plasma_frequency_eV": 5.52, "resistivity_times_mean_free_path_along_best_axis_1e-16_ohm_m2": 14.1, "resistivity_times_mean_free_path_along_worst_axis_1e-16_ohm_m2": 59.1}, "ground_state": {"method": "r²SCAN", "program": "dft", "energy_above_hull_meV_per_atom": 75, "magnetic_order": "none"}, "notes_on_the_results": {"notes": ["The plasma frequency is 5.52 eV in the ab plane and 2.31 along c, with a root mean square of 4.70. On their own k-mesh, these sums have 0.33 states per eV and atom at the Fermi level.", "The resistivity times λ is 14.1 × 10⁻¹⁶ Ω m² in the ab plane and 59.1 along c, with a harmonic mean of 18.9."]}, "run_times": {"this_property": ["r²SCAN single point with band energies (8 atoms, 338 k-points, bands at 50 k-points): 19 s on 4 vCPUs (AMD EPYC).", "r²SCAN single point with band energies, 2 runs (8 atoms, 338 k-points): 11 s (bands at 144 k-points) and 23 s (bands at 320 k-points) on 16 vCPUs (AMD EPYC).", "BoltzTraP2, band interpolation and Boltzmann transport, 2 runs (8 atoms, 6 bands): 8 s (50 irreducible k-points) and 8 s (144 irreducible k-points) on 4 vCPUs (AMD EPYC).", "Together these used 11 vCPU-minutes."]}}